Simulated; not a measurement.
{"formula": "LiTlPaCl6", "space_group": "P-31c", "property": "electric field gradients and quadrupole couplings", "method": {"name": "r²SCAN+rVV10", "program": "dft", "known_error": "In our tests on 74 crystals, none a known magnet or with a U, 83 quadrupole couplings lay typically 10% from the measured ones, but small ones can be far off, and in four salts with nearly degenerate d orbitals Fe's Mössbauer splittings were mostly 1.6 to 3 times too large."}, "notes": ["The gradients are for atoms at rest. Vzz is the tensor's principal value of largest size. A coupling is the size of eQVzz/h, for the isotope's tabulated quadrupole moment Q (Stone, IAEA, INDC(NDS)-0833, 2021).", "Spin–orbit coupling is left out, which can move the gradients at and beside Tl and Pa. In our tests it moved some heavy elements' by next to nothing, and Bi's in Bi₂Se₃ by over half.", "We haven't compared a gradient at Tl with measurement, so the known error doesn't cover it.", "The gradients are those of the magnetic state, whose order, uneven filling of the orbitals or slight distortion can give a site a gradient or an asymmetry that the structure's symmetry forbids. Where it makes a site's atoms differ, the largest is given. An NQR line leaves out the hyperfine field of that order, which would split it.", "The remaining notes are on the crystal's structure and ground state.", "Few compounds of Pa have been made, so a missing competing phase is likelier than usual.", "A partly filled 5f shell has several states in r²SCAN, and a calculation can end in one that is up to 0.1 eV per atom above the lowest, with another gap and another ranking of the magnetic orders.", "r²SCAN puts the filled 5f levels of protactinium too high and the empty ones too low, so the real gap may be much wider than r²SCAN's, as it was by 1.5 to 2 eV in our tests of three dioxides.", "With spin–orbit coupling a gap in r²SCAN+rVV10 is usually too narrow, so it needn't be nearer the real one than the gap without.", "r²SCAN+rVV10 can choose the wrong magnetic order, or give one to a crystal that really has none."], "caution": "Some of these results are doubtful; see the notes after them.", "structure": {"cell": {"a": 6.762, "c": 13.63}, "sites": [["Li", "2c", "1/3", "2/3", 0.25], ["Tl", "2b", 0, 0, 0], ["Pa", "2d", "2/3", "1/3", 0.25], ["Cl", "12i", 0.0085, 0.3743, 0.1398]], "relaxed_in": "r²SCAN+rVV10", "starting_structure": "a calculated one from the Alexandria database"}, "values": {"sites": {"Li": {"Vzz_1e21_V_per_m2": -0.015, "asymmetry": 0.0, "isotope": "7Li", "quadrupole_coupling_size_MHz": 0.015, "highest_NQR_line_MHz": 0.007}, "Tl": {"Vzz_1e21_V_per_m2": -2.41, "asymmetry": 0.0}, "Pa": {"Vzz_1e21_V_per_m2": null}, "Cl": {"Vzz_1e21_V_per_m2": -2.87, "asymmetry": 0.97, "isotope": "35Cl", "quadrupole_coupling_size_MHz": 5.66, "highest_NQR_line_MHz": 3.25}}}, "ground_state": {"method": "r²SCAN+rVV10", "program": "dft", "energy_above_hull_meV_per_atom": 23, "magnetic_order": "ferromagnetic", "kind_of_order_is_decided_in_this_method": false}, "notes_on_the_results": {"notes": ["In 10²¹ V/m², Vzz comes out as +2.87 (asymmetry 0.00) at Pa. That isn't given as a value, since the f shell may be partly filled, and this calculation can't be relied on for which of its orbitals are filled.", "By Löwdin's projections, Cl's p orbital along the axis of Vzz holds 1.85 electrons, and the two across it 1.78 each on average. These counts move charge from anions to cations, so they compare only between sites with like neighbours, and to about 0.03 electron. In our tests an imbalance of under 0.2 electron followed the gradient poorly.", "Where the asymmetry is near 1, Vzz's sign and axis say little.", "The remaining notes are on the crystal's structure and ground state.", "The ground state's moments on protactinium are the spins alone, without the orbital moments that spin–orbit coupling brings. The real moments on protactinium, and their order, may be quite different, or they may vanish.", "The magnetic order is undecided, since the lowest states are too close to rank with confidence."]}, "run_times": {"this_property": ["r²SCAN+rVV10 single point with electric field gradients (18 atoms, 75 k-points, spin-polarised): 20 s on 16 vCPUs (Intel Xeon).", "r²SCAN+rVV10 single point (18 atoms, 75 k-points, spin-polarised): 38 s on 16 vCPUs (Intel Xeon).", "Together these used 15 vCPU-minutes."]}}